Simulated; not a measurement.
{"formula": "Cu2InBS4", "space_group": "I-4", "property": "band gap", "method": {"name": "HSE06, without phonons or spin–orbit coupling, but for the values that name the coupling", "program": "dft", "known_error": "In our tests on 80 compounds of Cu or Ag, HSE06 missed the measured gap by 0.35 eV on average, and was usually too narrow."}, "structure": {"cell": {"a": 5.22, "c": 10.254}, "sites": [["Cu", "2a", 0, 0, 0], ["Cu", "2c", 0, 0.5, 0.25], ["In", "2b", 0, 0, 0.5], ["B", "2d", 0, 0.5, 0.75], ["S", "8g", 0.2026, 0.2654, 0.8565]], "relaxed_in": "r²SCAN", "starting_structure": "a calculated one, made by putting other elements into a structure from the Materials Project or the Crystallography Open Database and relaxing it with the learned potential PET-OMat"}, "values": {"band_gap_eV": 2.44, "gap_type": "direct", "valence_top_at": "Γ", "conduction_bottom_at": "Γ", "least_direct_gap_eV": 2.44, "band_gap_with_spin_orbit_eV": 2.42}, "ground_state": {"method": "r²SCAN", "program": "dft", "energy_above_hull_meV_per_atom": 27, "band_gap_eV": 1.56, "magnetic_order": "none"}, "notes_on_the_results": {"notes": ["The gap with spin–orbit coupling is HSE06's, less the 0.02 eV that the coupling takes from the gap in r²SCAN on this structure."]}, "run_times": {"this_property": ["HSE06 single point with band energies (8 atoms, 75 k-points, bands at 4 k-points): 2.3 min on 16 vCPUs (AMD EPYC).", "r²SCAN+SOC single point with band energies (8 atoms, 75 k-points, with a search for the band edges): 91 s on 16 vCPUs (Intel Xeon).", "Together these used 61 vCPU-minutes.", "Of these, the runs added for a study of the band edges with spin–orbit coupling used 24 vCPU-minutes."]}}